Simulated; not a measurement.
{"formula": "Sn(SH)I", "space_group": "C2/m", "property": "Bader charges", "method": {"name": "r²SCAN+rVV10, with Bader's analysis of the density", "program": "our DFT code", "known_error": "In our tests on over 100 crystals, our DFT code's and VASP's mean charges of an element differed by 0.01 e in the median, and by about 0.3 e at most, in perchlorates, where our DFT code's match a calculation with all the electrons."}, "notes": ["A Bader charge is not an oxidation state: in a salt it's usually smaller, and in an alloy it also counts how the atoms share the space.", "Our own script averages the atoms' charges, and gives any maximum of the density on a bond between two like atoms of a non-metal or metalloid to those atoms.", "The values leave out spin–orbit coupling.", "The remaining notes are on the crystal's structure and ground state.", "The gap in r²SCAN+rVV10 is typically 20 to 30% too narrow, by our tests."], "values": {"mean_charges_e": {"Sn": 1.04, "H": 0.01, "S": -0.52, "I": -0.53}, "mean_basin_volumes_Å3": {"Sn": 25.1, "H": 5.5, "S": 28.1, "I": 42.9}}, "structure": {"cell": {"a": 12.116, "b": 4.294, "c": 8.982, "beta": 119.62}, "sites": [["Sn", "4i", 0.1964, 0, 0.2091], ["H", "4i", 0.0872, 0, 0.6175], ["S", "4i", 0.1824, 0, 0.5807], ["I", "4i", 0.4176, 0, 0.1458]], "relaxed_in": "r²SCAN+rVV10", "starting_structure": "a calculated one, made by putting other elements into a structure from the Materials Project or the Crystallography Open Database and relaxing it with the learned potential PET-OMat"}, "ground_state": {"method": "r²SCAN+rVV10", "program": "our DFT code", "energy_above_hull_meV_per_atom": 33, "magnetic_order": "none"}, "run_times": {"this_property": ["Our DFT code, r²SCAN+rVV10 single point with Bader charges (8 atoms, 200 k-points): 34 s on 4 vCPUs (Intel Xeon)."]}}